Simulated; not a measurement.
{"formula": "SrZnCr2O8", "space_group": "R-3", "property": "surface energy and band edges", "of": {"face": "(1 1 -2 12)", "termination": "2 O (out of SrZnCr2O8), with SrZnCr2O6 (out of SrZnCr2O8) at 1.34 Å and SrZnCr2O8 at 2.75 Å beneath it as cut"}, "method": {"name": "r²SCAN on a slab, with HSE06 for the band edges that are marked so", "program": "dft", "known_error": "In our tests on ten faces, ionisation energies were on average 0.4 eV off in HSE06 and 0.8 in r²SCAN, and up to 1.1 and 1.7 too low (MgO), and seven faces' affinities 0.3 and 0.4 eV off on average, and up to 0.9 and 1.2; the surface energy is untested."}, "notes": ["The band edges are the crystal's own, and leave out the face's states in the gap.", "The cut isn't flat, but goes round some atoms.", "The cut breaks 11.5 Sr–O (2.86 Å) and 5.8 Zn–O (2.08 Å) bonds per nm², for the two new faces together.", "The slab is bare and stoichiometric. A learned potential (PET-OMat) chose its cut and starting positions, from which r²SCAN relaxed it, with its middle held. A reconstruction may have been missed.", "The remaining notes are on the crystal's structure and ground state.", "In a chromate or an alkali metal's vanadate, the gap in r²SCAN can be too wide, as four were by 15 to 23% in our tests."], "structure": {"cell": {"a": 4.942, "c": 21.177}, "sites": [["Sr", "3a", 0, 0, 0], ["Zn", "3b", 0, 0, 0.5], ["Cr", "6c", 0, 0, 0.2468], ["O", "6c", 0, 0, 0.3241], ["O", "18f", 0.0033, 0.3198, 0.2246]], "relaxed_in": "r²SCAN", "starting_structure": "a calculated one from the Alexandria database", "slab": {"atoms": 144, "thickness_A": 17.2, "surface_cell": {"a": 8.56, "b": 12.48, "gamma": 76.8}}}, "values": {"surface_energy_J_per_m2": 0.38, "ionisation_energy_eV": 8.18, "electron_affinity_eV": 5.33, "ionisation_energy_hse06_eV": 9.0, "electron_affinity_hse06_eV": 4.95, "gap_at_face_eV": 2.53, "filled_surface_states_above_valence_top_eV": 0.33, "tensile_surface_stress_averaged_over_directions_N_per_m": 0.7, "outer_atoms_move_out_from_slab_middle_A": {"O": -0.1}}, "ground_state": {"method": "r²SCAN", "program": "dft", "energy_above_hull_meV_per_atom": 55, "magnetic_order": "none"}, "run_times": {"this_property": ["The learned potential PET-OMat, first guess at the structure, which DFT may not use (12 atoms): 16 s on 4 vCPUs (AMD EPYC).", "The learned potential PET-OMat, screening and relaxations of candidate slabs, 3 runs (at most 128 atoms): from 2.2 min (1 face) to 7.7 min (15 faces) on 16 vCPUs, summing to 13 min.", "r²SCAN relaxation in a fixed cell, 6 runs (cell with vacuum): from 26 s (72 atoms, 4 k-points, 6 steps) to 92 s (72 atoms, 8 k-points, 6 steps) on 16 vCPUs, summing to 5.8 min.", "r²SCAN single point, 8 runs (cell with vacuum): from 8 s (48 atoms, 6 k-points) to 92 s (144 atoms, 6 k-points) on 16 vCPUs, summing to 6.0 min.", "r²SCAN single point, 3 runs (12 atoms): from 16 s (108 k-points) to 28 s (102 k-points) on 4 vCPUs (Intel Xeon), summing to 61 s.", "r²SCAN single point with band energies, 2 runs (cell with vacuum): 78 s (72 atoms, 15 k-points, bands at 22 k-points) and 3.6 min (144 atoms, 6 k-points, bands at 17 k-points) on 16 vCPUs (Intel Xeon).", "r²SCAN single point with band energies, 2 runs (12 atoms, bands at 1 k-point): 7 s (81 k-points) and 7 s (49 k-points) on 4 vCPUs (Intel Xeon).", "HSE06 single point with band energies (12 atoms, 81 k-points, bands at 3 k-points): 30 s on 16 vCPUs (Intel Xeon).", "HSE06 single point, 2 runs (cell with vacuum): 1.7 min (48 atoms, 6 k-points) and 4.0 min (96 atoms, 2 k-points) on 16 vCPUs (Intel Xeon).", "Together these used 9.6 vCPU-hours.", "These runs were for 4 cuts of its faces together."]}}